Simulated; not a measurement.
{"subject": "A step of wet etching: the Sn–O bond of Sn(CH₃)(OH)₂–OSn(OH)₂CH₃, attacked in water by HF₂⁻ with NH₄⁺, with 3 further water molecules", "context": "The cluster is a free molecule that stands for one site of a tin-oxo resist, with no lattice to hold it. A metal starts with at most four neighbours here, fewer than it has in many solids, and so may react far more easily than its film. Its levels include its uptake of water, which is taken to be fast, so they aren't like for like with a nonmetal's. It can take up only the case's own few waters, which it shares with any second metal, so it may still have too few. The etchant is met in buffered HF. Clusters and etchants are crossed systematically, so this needn't be a workable etch, and one step's rate isn't a film's etch rate.", "cluster_smiles": "[CH3][Sn]([OH])([OH])[O:2][Sn:1]([CH3])([OH])[OH]", "etchant_smiles": "[F-:3].F.[NH4+]", "numbered_atoms": "1 is the centre, 2 leaves it, and 3 or an atom like it attacks. Protons on N, O, S and halogens are free to move, so the names are of the starting forms.", "total_charge": 0, "method": {"search": "A learned potential (OrbMol-v2), with a correction for the solvent that we fitted to DFT, searched at random for the complexes, intermediates and saddles, with protons passing directly or by way of the other molecules. It kept only paths on which the named etchant breaks the named bond, though a water may bind the centre too, and which leave the cluster's other bonds whole. So an attack by another of the molecules, on another bond or on a capping group may be faster. It also left out structures with a further bridge to a metal, which can be much lower. Most of that search ran on a quicker network that we taught to copy the potential, which then refined the lowest. A second search tried more of the waters on each metal, and other ways of sharing them and their protons, at the minima and saddles of the likelier paths, and a third did so again at those that then seemed to decide the barrier. DFT converged those that seemed clearly lower, and ωB97M-V chose among them. B3LYP-D4 binds each of a metal's ligands about 10 kJ/mol more weakly than ωB97M-V. That, and its liking for H₃O⁺, were then allowed for in choosing those forms, the paths and the side wells. All structures are closed shells, so no path by way of radicals, or of the solid's own electrons and holes, was searched.", "structures_and_vibrations": "B3LYP-D4 in PySCF, in a C-PCM continuum of water with SMD's radii (but at least 2 Å for metals), then converged the lowest candidates, followed each saddle downhill to both its ends by relaxations in short steps, and gave the vibrations, by differences of its forces. Its basis is def2-SVP on H to F, and def2-TZVP on heavier atoms without the main groups' f functions, with diffuse functions on N, chalcogens and halogens. Every structure, vibration and energy here is from DFT or beyond. ", "energies": "Final energies are single points by PySCF, in the def2-TZVPD basis with density fitting, in SMD's continuum of water at 25 °C, with SMD18's radii for Br and I and at least 2 Å for each metal. Elements past Kr have def2's scalar-relativistic core potentials, and there is no other relativity, no spin–orbit coupling and no counterpoise correction. The second continuum is C-PCM, with 1.2 times the van der Waals radii (1.32 Å for H, and at least 2.4 Å for metals) and no surface tensions. The values in a vacuum are on the same structures. There most ions with two or more negative charges don't bind their last electrons, which only the basis holds in. CCSD(T) is a composite estimate of its basis limit in a vacuum, with ωB97M-V's solvation energy added: Hartree–Fock in quadruple zeta, MP2's correlation extrapolated from triple and quadruple zeta (both by PySCF), and Psi4's DLPNO-CCSD(T) less its local MP2 in triple zeta, with its normal cut-offs, but for a tight one on pairs and looser ones on triples. The bases are jun-cc-pV(n+d)Z for H, B to F and Al to Cl, cc-pwCVnZ for the d block, and aug-cc-pwCVnZ less its highest diffuse shell for the heavier p block, with core potentials from Cu on. The d block's outer cores and the heavier p block's d shells are correlated, and other cores are frozen. On 14 small reactions of ours, the local approximation was 0.014 eV (0.6% of their mean size) from canonical CCSD(T) on average, and at most 0.04 eV (3%), and bound every complex a little too weakly.", "charges_and_bond_orders": "Charges, Wiberg's bond orders (both in intrinsic atomic orbitals) and frontier levels are ωB97M-V's in SMD. Atoms are numbered by their lines in that point's own structure, and angles are in degrees.", "free_energies": "A free energy adds to each method's energy the zero-point and thermal terms of a rigid rotor and harmonic oscillator, with Grimme's free-rotor entropy for soft modes, at 1 mol/L. Each state is the lowest arrangement that was found for it, with no symmetry number or entropy of conformers, so values are for one bond. Changes of conformer and of hydrogen bonds, the moves of protons away from an intermediate's centre or within the reactants' and products' complexes, and a metal's uptake of water are all taken to be fast.", "barriers_and_rates": "The barrier is the largest rise in free energy along the path, from the separate reactants, their complex, or any intermediate that is reached before that rise's top. B3LYP-D4, with estimated thermal terms, judges which minima off the path are so reached. But where such a minimum seemed deep enough to raise the barrier, and its way in lay within about 30 kJ/mol of that top, ωB97M-V at 25 °C settles it for all methods. Every method's barrier is along the path that is lowest by ωB97M-V, which needn't be its own lowest. Rates are Eyring's, with no tunnelling or recrossing. The continuum is that of pure water at 25 °C at every temperature, which is a rough stand-in for a hot or concentrated bath, and its own entropy is counted in the energy. Bringing molecules together costs a gas's entropy here, so a barrier from the separate reactants probably grows too fast with temperature, by roughly 15 kJ/mol in 100 K, and these rates give no reliable activation energy."}, "known_errors": "These calculations missed their check against measurements, in every method. On 31 measured rates of molecules in water, ωB97M-V's barriers are 13 kJ/mol (17%) off on average, which is over a hundredfold in rate. It orders 49 of 53 clearly different pairs of molecules' rates rightly, but its differences are about as far off as the measured ones are large. Against 19 etch rates of Si, Ge and their compounds, each taken as one site's barrier, it's 27 kJ/mol (30%) off, and orders only 16 of 21 clear pairs rightly, so it doesn't predict selectivities. Its 22 activation energies are 30 kJ/mol (51%) too low on average. No molecule tested an oxidation, fluoride's attack on Si, or any bond of Si or Ge but Si–O, and nothing tested HfO₂, ZrO₂, a low-k film or any III–V compound but AlN. For metals, ωB97M-V's barriers are 15 kJ/mol (29%) too low on average for eight exchanges on dissolved Al and Ga. Against nine etch rates of metals' oxides they are 44 (54%) too low, and order only 8 of 14 clear pairs rightly. In our own tests, three new searches in place of the one, with an earlier and less thorough way of following them up, moved 102 barriers by 4 kJ/mol (6%) on average, 13 of them by over 10, and by at most 26. Converging and vibrating the structures again in a triple-zeta basis on every atom moved 21 smaller cases' barriers by 1.2 kJ/mol (1.4%) on average, and by at most 4. The forces leave out the grid's response. Adding it, on a finer grid, moved 34 structures' free energies by 0.3 kJ/mol on average (0.4% of a typical barrier), and by at most 3.", "separate_reactants": {"about": "The zero of every level is the cluster alone at 1 mol/L, and the etchant together with its waters at 1 mol/L, each in the continuum. That leaves out the coming together of HF₂⁻ and NH₄⁺ from a dilute bath, whose free energy is +11 kJ/mol by ωB97M-V at 1 mol/L, from three waters round each. Its metal has taken up no more water there, so the other levels include any that it then binds.", "cluster": {"centre": "Sn6", "centre's_charge": 1.85, "centre's_neighbours": [{"atoms": "Sn6–O5", "group": "O(Sn), which leaves", "length_ang": 2.002, "bond_order": 0.67, "charge": -1.05, "hydrogen_bonds_accepted": 0}, {"atoms": "Sn6–C7", "group": "CH₃", "length_ang": 2.119, "bond_order": 0.88, "charge": -0.85, "angle_from_the_leaving_atom": 118}, {"atoms": "Sn6–O8", "group": "OH", "length_ang": 2.014, "bond_order": 0.66, "charge": -0.97, "hydrogen_bonds_accepted": 0, "angle_from_the_leaving_atom": 102}, {"atoms": "Sn6–O9", "group": "OH", "length_ang": 2.014, "bond_order": 0.66, "charge": -0.97, "hydrogen_bonds_accepted": 0, "angle_from_the_leaving_atom": 102}], "highest_filled_eV": -10.614, "lowest_empty_eV": 0.125}, "etchant_with_its_waters": {"molecules": "HF₂⁻ + NH₄⁺ + 3 H₂O", "highest_filled_eV": -11.541}}, "mechanism": "binding first: the metal takes a new group, beside its waters or in place of one, and the bond breaks afterwards", "lowest_path_found": [{"point": "the reactants' complex", "molecules": "Sn₂C₂H₁₇O₈⁺ + 2 F⁻ + NH₄⁺", "free_energy_at_25_C_kJ_per_mol": {"ωB97M-V": -21.5, "PBE0-D3(BJ)": -14.8, "r²SCAN-D4": -38.4, "LC-ωPBE-D3(BJ)": -21.2, "ωB97M-V in C-PCM": -29.9}, "energy_without_thermal_terms_by_ωB97M-V_kJ_per_mol": -111.4, "centre": "Sn6", "centre's_charge": 1.84, "centre's_neighbours": [{"atoms": "Sn6–O5", "group": "OH(Sn), which leaves", "length_ang": 2.094, "bond_order": 0.5, "charge": -0.87, "hydrogen_bonds_accepted": 0}, {"atoms": "Sn6–O4", "group": "OH₂", "length_ang": 2.28, "bond_order": 0.3, "charge": -0.76, "hydrogen_bonds_accepted": 0, "angle_from_the_leaving_atom": 83}, {"atoms": "Sn6–C7", "group": "CH₃", "length_ang": 2.134, "bond_order": 0.82, "charge": -0.86, "angle_from_the_leaving_atom": 171}, {"atoms": "Sn6–O8", "group": "OH₂", "length_ang": 2.227, "bond_order": 0.35, "charge": -0.76, "hydrogen_bonds_accepted": 0, "angle_from_the_leaving_atom": 85}, {"atoms": "Sn6–O9", "group": "OH₂", "length_ang": 2.225, "bond_order": 0.33, "charge": -0.74, "hydrogen_bonds_accepted": 0, "angle_from_the_leaving_atom": 84}, {"atoms": "Sn6–O14", "group": "OH", "length_ang": 2.046, "bond_order": 0.6, "charge": -0.97, "hydrogen_bonds_accepted": 0, "angle_from_the_leaving_atom": 89}]}, {"point": "saddle 1", "what": "Between the two ends of its descents, Sn6–F11 forms.", "unstable_mode_per_cm": "40i", "that_mode_mostly_changes": ["Sn6–F11"], "free_energy_at_25_C_kJ_per_mol": {"ωB97M-V": -0.2, "PBE0-D3(BJ)": -0.3, "r²SCAN-D4": -8.9, "LC-ωPBE-D3(BJ)": -0.5, "ωB97M-V in C-PCM": -6.3}, "energy_without_thermal_terms_by_ωB97M-V_kJ_per_mol": -72.7, "centre": "Sn6", "centre's_charge": 1.85, "centre's_neighbours": [{"atoms": "Sn6–O5", "group": "O(Sn), which leaves", "length_ang": 1.979, "bond_order": 0.69, "charge": -1.01, "hydrogen_bonds_accepted": 1}, {"atoms": "Sn6–C7", "group": "CH₃", "length_ang": 2.125, "bond_order": 0.86, "charge": -0.85, "angle_from_the_leaving_atom": 115}, {"atoms": "Sn6–O8", "group": "OH", "length_ang": 2.032, "bond_order": 0.6, "charge": -0.89, "hydrogen_bonds_accepted": 1, "angle_from_the_leaving_atom": 99}, {"atoms": "Sn6–O9", "group": "OH", "length_ang": 2.012, "bond_order": 0.65, "charge": -0.9, "hydrogen_bonds_accepted": 1, "angle_from_the_leaving_atom": 111}, {"atoms": "Sn6–F11", "group": "F", "length_ang": 3.204, "bond_order": 0.04, "charge": -0.64, "hydrogen_bonds_accepted": 3, "angle_from_the_leaving_atom": 79}]}, {"point": "intermediate 1", "what": "an intermediate with the bond whole, and a new group other than water on the metal", "molecules": "Sn₂C₂H₁₃O₆F + F⁻ + NH₄⁺ + 2 H₂O", "free_energy_at_25_C_kJ_per_mol": {"ωB97M-V": -38.1, "PBE0-D3(BJ)": -32.8, "r²SCAN-D4": -47.3, "LC-ωPBE-D3(BJ)": -37.5, "ωB97M-V in C-PCM": -50.5}, "energy_without_thermal_terms_by_ωB97M-V_kJ_per_mol": -119.2, "centre": "Sn6", "centre's_charge": 1.87, "centre's_neighbours": [{"atoms": "Sn6–O5", "group": "O(Sn), which leaves", "length_ang": 1.995, "bond_order": 0.65, "charge": -1.0, "hydrogen_bonds_accepted": 1}, {"atoms": "Sn6–C7", "group": "CH₃", "length_ang": 2.124, "bond_order": 0.85, "charge": -0.85, "angle_from_the_leaving_atom": 123}, {"atoms": "Sn6–O8", "group": "OH₂", "length_ang": 2.254, "bond_order": 0.32, "charge": -0.77, "hydrogen_bonds_accepted": 0, "angle_from_the_leaving_atom": 90}, {"atoms": "Sn6–O9", "group": "OH", "length_ang": 2.029, "bond_order": 0.61, "charge": -0.9, "hydrogen_bonds_accepted": 1, "angle_from_the_leaving_atom": 107}, {"atoms": "Sn6–F10", "group": "F", "length_ang": 2.064, "bond_order": 0.42, "charge": -0.71, "hydrogen_bonds_accepted": 0, "angle_from_the_leaving_atom": 92}]}, {"point": "saddle 2", "what": "Between the two ends of its descents, Sn6–F10 forms.", "unstable_mode_per_cm": "48i", "that_mode_mostly_changes": ["Sn6–F10"], "free_energy_at_25_C_kJ_per_mol": {"ωB97M-V": -21.3, "PBE0-D3(BJ)": -10.0, "r²SCAN-D4": -33.0, "LC-ωPBE-D3(BJ)": -16.7, "ωB97M-V in C-PCM": -28.5}, "energy_without_thermal_terms_by_ωB97M-V_kJ_per_mol": -109.8, "centre": "Sn6", "centre's_charge": 1.84, "centre's_neighbours": [{"atoms": "Sn6–O5", "group": "O(Sn), which leaves", "length_ang": 1.973, "bond_order": 0.71, "charge": -1.03, "hydrogen_bonds_accepted": 0}, {"atoms": "Sn6–C7", "group": "CH₃", "length_ang": 2.126, "bond_order": 0.84, "charge": -0.84, "angle_from_the_leaving_atom": 146}, {"atoms": "Sn6–O8", "group": "OH", "length_ang": 2.043, "bond_order": 0.58, "charge": -0.91, "hydrogen_bonds_accepted": 1, "angle_from_the_leaving_atom": 101}, {"atoms": "Sn6–O9", "group": "OH₂", "length_ang": 2.321, "bond_order": 0.28, "charge": -0.75, "hydrogen_bonds_accepted": 0, "angle_from_the_leaving_atom": 87}, {"atoms": "Sn6–F10", "group": "F", "length_ang": 2.955, "bond_order": 0.07, "charge": -0.67, "hydrogen_bonds_accepted": 3, "angle_from_the_leaving_atom": 74}, {"atoms": "Sn6–F11", "group": "F", "length_ang": 2.076, "bond_order": 0.4, "charge": -0.68, "hydrogen_bonds_accepted": 1, "angle_from_the_leaving_atom": 89}]}, {"point": "intermediate 2", "what": "an intermediate with the bond whole, and a new group other than water on the metal", "molecules": "Sn₂C₂H₁₁O₅F₂⁻ + NH₄⁺ + 3 H₂O", "free_energy_at_25_C_kJ_per_mol": {"ωB97M-V": -59.1, "PBE0-D3(BJ)": -51.1, "r²SCAN-D4": -66.8, "LC-ωPBE-D3(BJ)": -56.2, "ωB97M-V in C-PCM": -72.0}, "energy_without_thermal_terms_by_ωB97M-V_kJ_per_mol": -138.2, "centre": "Sn6", "centre's_charge": 1.89, "centre's_neighbours": [{"atoms": "Sn6–O5", "group": "O(Sn), which leaves", "length_ang": 1.996, "bond_order": 0.65, "charge": -1.01, "hydrogen_bonds_accepted": 1}, {"atoms": "Sn6–C7", "group": "CH₃", "length_ang": 2.125, "bond_order": 0.84, "charge": -0.87, "angle_from_the_leaving_atom": 118}, {"atoms": "Sn6–O9", "group": "OH", "length_ang": 2.028, "bond_order": 0.61, "charge": -0.9, "hydrogen_bonds_accepted": 1, "angle_from_the_leaving_atom": 118}, {"atoms": "Sn6–F10", "group": "F", "length_ang": 2.121, "bond_order": 0.35, "charge": -0.68, "hydrogen_bonds_accepted": 1, "angle_from_the_leaving_atom": 90}, {"atoms": "Sn6–F11", "group": "F", "length_ang": 2.084, "bond_order": 0.39, "charge": -0.68, "hydrogen_bonds_accepted": 1, "angle_from_the_leaving_atom": 89}], "imaginary_modes_counted_as_real_per_cm": ["24i"]}, {"point": "saddle 3", "what": "Between the two ends of its descents, H24 moves from O8 to O14 and H29 moves from O14 to O5.", "unstable_mode_per_cm": "1046i", "that_mode_mostly_changes": ["O14–H29", "O14–H24", "O5–H29", "O8–H24"], "free_energy_at_25_C_kJ_per_mol": {"ωB97M-V": -31.8, "PBE0-D3(BJ)": -23.3, "r²SCAN-D4": -55.9, "LC-ωPBE-D3(BJ)": -32.0, "ωB97M-V in C-PCM": -48.8}, "energy_without_thermal_terms_by_ωB97M-V_kJ_per_mol": -93.4, "centre": "Sn6", "centre's_charge": 1.88, "centre's_neighbours": [{"atoms": "Sn6–O5", "group": "OH(Sn), which leaves", "length_ang": 2.088, "bond_order": 0.47, "charge": -0.91, "hydrogen_bonds_accepted": 0}, {"atoms": "Sn6–C7", "group": "CH₃", "length_ang": 2.142, "bond_order": 0.8, "charge": -0.88, "angle_from_the_leaving_atom": 176}, {"atoms": "Sn6–O8", "group": "OH₂", "length_ang": 2.209, "bond_order": 0.36, "charge": -0.81, "hydrogen_bonds_accepted": 0, "angle_from_the_leaving_atom": 83}, {"atoms": "Sn6–O9", "group": "OH", "length_ang": 2.101, "bond_order": 0.49, "charge": -0.92, "hydrogen_bonds_accepted": 1, "angle_from_the_leaving_atom": 83}, {"atoms": "Sn6–F10", "group": "F", "length_ang": 2.098, "bond_order": 0.38, "charge": -0.67, "hydrogen_bonds_accepted": 1, "angle_from_the_leaving_atom": 83}, {"atoms": "Sn6–F11", "group": "F", "length_ang": 2.089, "bond_order": 0.38, "charge": -0.66, "hydrogen_bonds_accepted": 1, "angle_from_the_leaving_atom": 84}], "other_changing_bonds": [{"atoms": "O5–H29", "length_ang": 1.152, "bond_order": 0.48}, {"atoms": "O8–H24", "length_ang": 1.151, "bond_order": 0.49}, {"atoms": "O14–H24", "length_ang": 1.283, "bond_order": 0.36}, {"atoms": "O14–H29", "length_ang": 1.278, "bond_order": 0.37}]}, {"point": "intermediate 3", "what": "an intermediate with the bond whole, and a new group other than water on the metal", "molecules": "Sn₂C₂H₁₅O₇F₂⁻ + NH₄⁺ + H₂O", "free_energy_at_25_C_kJ_per_mol": {"ωB97M-V": -73.3, "PBE0-D3(BJ)": -51.0, "r²SCAN-D4": -85.0, "LC-ωPBE-D3(BJ)": -66.7, "ωB97M-V in C-PCM": -89.1}, "energy_without_thermal_terms_by_ωB97M-V_kJ_per_mol": -145.1, "centre": "Sn6", "centre's_charge": 1.89, "centre's_neighbours": [{"atoms": "Sn6–O5", "group": "OH(Sn), which leaves", "length_ang": 2.17, "bond_order": 0.38, "charge": -0.83, "hydrogen_bonds_accepted": 0}, {"atoms": "Sn6–C7", "group": "CH₃", "length_ang": 2.147, "bond_order": 0.79, "charge": -0.89, "angle_from_the_leaving_atom": 171}, {"atoms": "Sn6–O8", "group": "OH", "length_ang": 2.076, "bond_order": 0.52, "charge": -0.94, "hydrogen_bonds_accepted": 1, "angle_from_the_leaving_atom": 84}, {"atoms": "Sn6–O9", "group": "OH", "length_ang": 2.093, "bond_order": 0.49, "charge": -0.9, "hydrogen_bonds_accepted": 1, "angle_from_the_leaving_atom": 84}, {"atoms": "Sn6–F10", "group": "F", "length_ang": 2.12, "bond_order": 0.35, "charge": -0.65, "hydrogen_bonds_accepted": 1, "angle_from_the_leaving_atom": 81}, {"atoms": "Sn6–F11", "group": "F", "length_ang": 2.104, "bond_order": 0.37, "charge": -0.68, "hydrogen_bonds_accepted": 1, "angle_from_the_leaving_atom": 80}], "imaginary_modes_counted_as_real_per_cm": ["41i"]}, {"point": "saddle 4", "what": "Between the two ends of its descents, Sn6–O5 breaks.", "unstable_mode_per_cm": "93i", "that_mode_mostly_changes": ["O5–Sn6"], "free_energy_at_25_C_kJ_per_mol": {"ωB97M-V": -41.6, "PBE0-D3(BJ)": -26.1, "r²SCAN-D4": -49.5, "LC-ωPBE-D3(BJ)": -33.4, "ωB97M-V in C-PCM": -55.3}, "energy_without_thermal_terms_by_ωB97M-V_kJ_per_mol": -119.1, "centre": "Sn6", "centre's_charge": 1.89, "centre's_neighbours": [{"atoms": "Sn6–O5", "group": "OH(Sn), which leaves", "length_ang": 2.838, "bond_order": 0.11, "charge": -0.89, "hydrogen_bonds_accepted": 0}, {"atoms": "Sn6–C7", "group": "CH₃", "length_ang": 2.136, "bond_order": 0.81, "charge": -0.89, "angle_from_the_leaving_atom": 174}, {"atoms": "Sn6–O8", "group": "OH", "length_ang": 2.052, "bond_order": 0.56, "charge": -0.9, "hydrogen_bonds_accepted": 1, "angle_from_the_leaving_atom": 69}, {"atoms": "Sn6–O9", "group": "OH", "length_ang": 2.028, "bond_order": 0.62, "charge": -0.91, "hydrogen_bonds_accepted": 1, "angle_from_the_leaving_atom": 74}, {"atoms": "Sn6–F10", "group": "F", "length_ang": 2.086, "bond_order": 0.38, "charge": -0.66, "hydrogen_bonds_accepted": 1, "angle_from_the_leaving_atom": 86}, {"atoms": "Sn6–F11", "group": "F", "length_ang": 2.08, "bond_order": 0.39, "charge": -0.66, "hydrogen_bonds_accepted": 1, "angle_from_the_leaving_atom": 77}]}, {"point": "the products' complex", "molecules": "SnCH₈O₄ + SnCH₅O₂F₂⁻ + NH₄⁺ + 2 H₂O", "free_energy_at_25_C_kJ_per_mol": {"ωB97M-V": -55.2, "PBE0-D3(BJ)": -43.6, "r²SCAN-D4": -64.4, "LC-ωPBE-D3(BJ)": -49.0, "ωB97M-V in C-PCM": -64.8}, "energy_without_thermal_terms_by_ωB97M-V_kJ_per_mol": -140.2, "centre": "Sn6", "centre's_charge": 1.9, "centre's_neighbours": [{"atoms": "Sn6–O5", "group": "OH(Sn), which leaves", "length_ang": 5.439, "bond_order": 0, "charge": -0.94, "hydrogen_bonds_accepted": 1}, {"atoms": "Sn6–C7", "group": "CH₃", "length_ang": 2.124, "bond_order": 0.85, "charge": -0.87}, {"atoms": "Sn6–O8", "group": "OH", "length_ang": 2.04, "bond_order": 0.57, "charge": -0.87, "hydrogen_bonds_accepted": 2}, {"atoms": "Sn6–O9", "group": "OH", "length_ang": 2.006, "bond_order": 0.65, "charge": -0.91, "hydrogen_bonds_accepted": 1}, {"atoms": "Sn6–F10", "group": "F", "length_ang": 2.096, "bond_order": 0.37, "charge": -0.67, "hydrogen_bonds_accepted": 1}, {"atoms": "Sn6–F11", "group": "F", "length_ang": 2.089, "bond_order": 0.39, "charge": -0.68, "hydrogen_bonds_accepted": 1}]}], "barrier": {"at_25_C_kJ_per_mol": {"ωB97M-V": 31.7, "PBE0-D3(BJ)": 27.8, "r²SCAN-D4": 35.5, "LC-ωPBE-D3(BJ)": 33.3, "ωB97M-V in C-PCM": 33.9}, "range_over_the_methods_kJ_per_mol": 7.7, "that_range_as_percent_of_ωB97M-V's_barrier": 24, "by_ωB97M-V_it_runs": "from intermediate 3 to saddle 4", "its_parts_by_ωB97M-V_kJ_per_mol": {"energy_in_a_vacuum": -59.8, "the_continuum": 85.9, "zero_point_energy": 3.1, "thermal_enthalpy": -1.7, "minus_T_times_entropy": 4.2}, "the_same_rise_by_the_structures'_B3LYP-D4_kJ_per_mol": 27.7}, "rates": [{"celsius": 25, "barrier_by_ωB97M-V_kJ_per_mol": 31.7, "log10_of_the_rate_per_second_with_1_mol_per_L_of_etchant_with_its_parts_together": {"ωB97M-V": 7.2, "PBE0-D3(BJ)": 7.9, "r²SCAN-D4": 6.6, "LC-ωPBE-D3(BJ)": 7.0, "ωB97M-V in C-PCM": 6.9}}, {"celsius": 80, "barrier_by_ωB97M-V_kJ_per_mol": 32.6, "log10_of_the_rate_per_second_with_1_mol_per_L_of_etchant_with_its_parts_together": {"ωB97M-V": 8.0, "PBE0-D3(BJ)": 8.6, "r²SCAN-D4": 7.5, "LC-ωPBE-D3(BJ)": 7.8, "ωB97M-V in C-PCM": 7.7}}], "net_reaction": {"about": "That bond's reaction with the neutral reagent, between separate molecules in the continuum with no explicit water, each at 1 mol/L but for water, which is pure. Against eight measured equilibria, ωB97M-V's net reactions are 28 kJ/mol (109%) too favourable for the four in which HF replaces a borate's OH, and 6 (47%) off on average for the rest. Against the NBS tables (Wagman et al., J. Phys. Chem. Ref. Data 11, Suppl. 2, 1982), ωB97M-V in SMD hydrates a lone HF 14 kJ/mol (43%) too weakly, and a water 4 kJ/mol (16%) too strongly, which by itself makes the side with HF too high.", "smiles": "F + [CH3][Sn]([OH])([OH])[O][Sn]([CH3])([OH])[OH] >> [CH3][Sn]([OH])([OH])[F] + [CH3][Sn]([OH])([OH])[OH]", "free_energy_at_25_C_kJ_per_mol": {"ωB97M-V": -47.1, "PBE0-D3(BJ)": -45.8, "r²SCAN-D4": -46.9, "LC-ωPBE-D3(BJ)": -49.8, "CCSD(T)": -39.0, "ωB97M-V in C-PCM": -39.1}, "energy_without_thermal_terms_by_ωB97M-V_kJ_per_mol": -20.6}, "other_saddles_or_held_points": {"about": "These are the structures' own B3LYP-D4 energies, with no thermal terms, above the reactants' complex. None is on the paths above.", "list": [{"between": ["intermediate 3", "an intermediate with the bond whole, and a new group other than water on the metal"], "is_a_saddle": true, "energy_kJ_per_mol": 17.9, "changing_bonds_ang": ["Sn–F 3.14", "F–H 1.11", "O–H 1.24"]}, {"between": ["intermediate 1", "an intermediate with the bond whole, and a new group other than water on the metal"], "is_a_saddle": true, "energy_kJ_per_mol": 30.9, "changing_bonds_ang": ["O–H 1.30", "F–H 1.30", "O–H 1.08", "O–H 1.13"]}, {"between": ["the reactants' complex", "an intermediate with the bond whole, and a new group other than water on the metal"], "is_a_saddle": true, "energy_kJ_per_mol": 42.7, "changing_bonds_ang": ["Sn–F 2.91"]}]}, "starts_in_the_search": 9595, "series": ["Sn(OH)–OSn(OH)₂CH₃, with OH or CH₃ on the centre, in which what changes is the number of CH₃ groups on the centre", "Sn(CH₃)(OH)₂–OSn(OH)₂CH₃ with each etchant"], "structures_ang": {"the separate cluster": ["C 0.478 3.279 -1.339", "Sn 0.606 1.478 -0.224", "O 2.333 0.437 -0.178", "O 0.247 1.536 1.766", "O -0.559 -0.029 -0.794", "Sn -0.592 -1.748 0.231", "C -1.932 -3.265 -0.394", "O 1.352 -2.274 0.199", "O -0.909 -1.100 2.112", "H 0.717 3.039 -2.384", "H 1.204 3.986 -0.918", "H -0.548 3.657 -1.242", "H 3.039 0.895 0.306", "H -0.329 2.275 2.018", "H -1.854 -4.095 0.322", "H -2.945 -2.843 -0.394", "H -1.639 -3.589 -1.401", "H 1.882 -1.450 0.131", "H -0.551 -0.188 2.183"], "the reactants' complex": ["C 0.709 2.370 -2.612", "Sn 1.185 0.388 -2.001", "O 1.902 -0.356 -3.791", "O -0.541 -1.842 0.635", "O 0.514 0.791 0.071", "Sn 0.435 -0.219 1.903", "C 0.235 -1.494 3.603", "O -1.620 0.622 2.077", "O 2.324 -1.161 1.198", "F -1.643 2.262 0.163", "F -3.005 -1.287 1.117", "N -2.717 0.165 -1.160", "O 2.911 -0.101 -1.023", "O 1.327 1.403 2.774", "O -0.238 -1.078 -1.875", "H 1.100 2.524 -3.626", "H -0.384 2.474 -2.598", "H 1.164 3.074 -1.904", "H 2.135 -1.295 -3.734", "H -0.421 -1.647 -0.340", "H 0.927 -2.339 3.491", "H -0.802 -1.853 3.645", "H 0.478 -0.914 4.503", "H -1.727 1.362 1.390", "H 2.662 -0.766 0.310", "H -3.480 0.291 -1.829", "H -2.397 1.085 -0.769", "H -3.014 -0.434 -0.354", "H -0.249 1.435 0.036", "H -1.902 -0.296 -1.613", "H 3.049 -1.094 1.840", "H 3.523 -0.574 -1.609", "H 1.541 2.078 2.111", "H -2.270 -0.098 1.790", "H -0.181 -1.701 -2.617", "H -1.531 -1.775 0.798"], "saddle 1": ["C 0.308 4.043 0.579", "Sn 0.585 2.093 -0.228", "O -0.660 2.043 -1.876", "O 2.086 1.475 -1.426", "O -0.286 0.519 0.645", "Sn 0.291 -1.224 1.384", "C -1.091 -2.125 2.722", "O 2.034 -0.631 2.241", "O 1.092 -2.392 -0.044", "F -1.024 -4.086 -0.761", "F -2.162 -2.103 -0.480", "N -1.075 -0.601 -2.546", "O 1.728 -1.090 -2.357", "O -3.011 0.334 0.453", "O 2.366 1.831 1.393", "H 1.225 4.619 0.401", "H -0.548 4.505 0.070", "H 0.119 3.943 1.656", "H -1.461 2.566 -1.720", "H 2.923 1.476 -0.935", "H -2.043 -1.586 2.636", "H -0.677 -2.040 3.736", "H -1.204 -3.176 2.428", "H 2.756 -1.264 2.096", "H -2.056 0.562 0.554", "H -1.534 -1.148 -1.789", "H -0.079 -0.900 -2.628", "H -1.564 -0.752 -3.432", "H 0.472 -3.102 -0.312", "H -1.059 0.424 -2.305", "H 1.569 -1.589 -1.518", "H 1.894 -0.164 -2.055", "H -1.584 -3.195 -0.633", "H -2.947 -0.587 0.132", "H 2.342 0.899 1.767", "H 2.277 2.426 2.154"], "intermediate 1": ["C -3.832 0.325 -0.839", "Sn -1.998 1.022 -0.020", "O -2.610 1.597 1.859", "O -1.195 2.842 -0.447", "O -0.558 -0.201 0.660", "Sn -0.155 -2.042 0.004", "C 0.978 -3.448 1.122", "O 1.733 -1.274 -0.959", "O -0.756 -2.114 -1.932", "F -2.030 -2.729 0.526", "F 1.501 0.864 -2.287", "N 1.573 2.609 -0.291", "O -1.057 0.597 -2.151", "O 1.427 0.873 2.012", "O 3.462 -0.600 0.999", "H -3.652 -0.658 -1.292", "H -4.570 0.252 -0.029", "H -4.164 1.041 -1.603", "H -1.859 1.852 2.417", "H -1.514 3.486 0.206", "H 1.324 -4.227 0.429", "H 0.332 -3.876 1.899", "H 1.833 -2.919 1.563", "H 1.641 -0.428 -1.512", "H -1.609 -2.573 -1.986", "H 0.560 2.873 -0.316", "H 2.173 3.433 -0.379", "H 0.622 0.460 1.575", "H 1.718 1.942 -1.092", "H 1.748 2.125 0.607", "H -1.074 -0.387 -2.264", "H -0.077 0.803 -2.218", "H 2.424 -1.072 -0.270", "H 1.203 1.001 2.945", "H 2.785 -0.084 1.505", "H 3.668 -1.366 1.556"], "saddle 2": ["C -1.886 2.744 1.932", "Sn -1.346 1.287 0.484", "O -2.780 0.763 -0.875", "O -2.291 -0.497 1.559", "O 0.296 0.235 0.892", "Sn 1.407 -1.066 -0.091", "C 1.482 -2.965 -1.043", "O 3.052 0.073 -0.507", "O 0.566 -0.142 -2.047", "F -1.149 -2.431 0.488", "F 2.225 -1.681 1.715", "N 2.333 2.722 -0.382", "O -1.751 -1.537 -1.950", "O 0.211 -3.376 2.578", "O -0.267 2.233 -1.053", "H -1.858 3.734 1.457", "H -2.897 2.514 2.292", "H -1.162 2.692 2.757", "H -2.247 -0.739 -1.643", "H -1.864 -1.337 1.149", "H 2.459 -3.026 -1.542", "H 0.666 -3.028 -1.772", "H 1.386 -3.739 -0.274", "H 3.794 -0.162 0.072", "H 0.290 0.800 -1.870", "H 1.313 2.668 -0.652", "H 2.423 3.108 0.562", "H -3.249 -0.579 1.425", "H 2.844 3.320 -1.037", "H 2.717 1.738 -0.404", "H -2.760 1.385 -1.621", "H -1.533 -1.991 -1.098", "H 1.018 -2.840 2.438", "H -0.359 -3.098 1.821", "H -0.793 2.860 -1.574", "H -0.288 -0.643 -2.183"], "intermediate 2": ["C -2.536 2.181 0.981", "Sn -1.205 1.093 -0.275", "O 0.186 0.414 3.170", "O -0.234 2.584 -1.335", "O 0.472 0.309 0.487", "Sn 1.547 -1.323 0.085", "C 2.728 -2.163 1.640", "O -2.210 -0.908 0.536", "O 1.436 -2.086 -1.791", "F -0.161 -2.529 0.439", "F 3.037 -0.108 -0.722", "N 0.629 -0.123 -3.574", "O -1.684 0.268 -2.057", "O -2.380 -0.517 3.209", "O 2.192 1.914 -2.316", "H -3.518 1.691 0.959", "H -2.123 2.163 1.998", "H -2.600 3.211 0.606", "H 0.333 0.417 2.184", "H -0.207 3.407 -0.825", "H 2.056 -2.517 2.433", "H 3.405 -1.386 2.017", "H 3.302 -3.001 1.220", "H -1.509 -1.610 0.480", "H 0.754 -2.777 -1.806", "H 0.587 -0.300 -4.580", "H -0.319 0.069 -3.176", "H -1.452 -0.175 3.292", "H 1.246 0.687 -3.358", "H 1.003 -0.951 -3.050", "H -2.166 -0.565 -1.937", "H 0.273 1.339 3.443", "H -2.365 -0.800 1.513", "H -2.395 -1.342 3.717", "H 1.337 2.207 -1.901", "H 2.543 1.228 -1.706"], "saddle 3": ["C 2.444 2.211 -0.549", "Sn 2.032 0.167 -0.120", "O 1.521 0.688 2.092", "O 0.417 3.200 1.978", "O 0.250 -0.776 -0.096", "Sn -1.657 -0.171 0.502", "C -3.647 0.456 0.987", "O -2.065 -2.342 0.436", "O -0.837 -0.349 2.428", "F -2.040 -0.272 -1.559", "F -0.912 1.756 0.201", "N -0.066 -0.984 -3.271", "O 3.356 -1.104 0.711", "O 0.033 -3.152 -0.452", "O 2.321 -0.719 -1.982", "H 2.872 2.681 0.345", "H 1.498 2.695 -0.825", "H 3.152 2.235 -1.387", "H 1.299 1.650 2.164", "H -0.160 2.740 1.320", "H -4.024 1.102 0.182", "H -3.615 1.012 1.935", "H -4.285 -0.432 1.091", "H -1.126 -2.860 0.015", "H -1.383 0.108 3.086", "H -0.063 -3.368 -1.391", "H -0.113 -0.408 -4.116", "H -0.198 -1.965 -3.537", "H 0.266 -1.901 -0.337", "H -0.826 -0.702 -2.606", "H 0.637 0.241 2.322", "H 0.882 -0.867 -2.805", "H 3.404 -0.959 1.669", "H -2.232 -2.700 1.322", "H 3.020 -0.281 -2.491", "H -0.155 3.372 2.740"], "intermediate 3": ["C -0.916 -0.200 3.826", "Sn -0.367 -0.610 1.796", "O 1.067 -2.089 1.910", "O -1.655 1.162 1.093", "O 0.154 -0.558 -0.249", "Sn 0.801 0.713 -1.885", "C 1.102 2.044 -3.543", "O 2.229 -0.765 -2.182", "O 2.038 1.567 -0.427", "F -0.827 1.872 -1.177", "F -0.638 -0.463 -2.872", "N -2.810 -0.940 -1.296", "O -1.886 -1.849 1.107", "O 3.187 -1.889 0.142", "O 1.273 0.943 1.892", "H -1.044 0.884 3.951", "H -1.857 -0.723 4.046", "H -0.115 -0.567 4.483", "H 1.358 -2.219 2.825", "H -1.364 1.501 0.189", "H 1.779 1.568 -4.266", "H 1.549 2.978 -3.172", "H 0.133 2.255 -4.016", "H 1.915 -1.430 -2.813", "H 2.134 2.522 -0.560", "H -3.458 -1.602 -1.733", "H -3.294 -0.047 -1.160", "H -2.489 -1.311 -0.354", "H 0.303 -1.471 -0.539", "H -1.984 -0.786 -1.920", "H -2.569 -1.973 1.784", "H 2.815 -1.492 -0.684", "H -1.611 1.920 1.698", "H 2.426 -1.941 0.769", "H 1.017 1.741 2.380", "H 1.602 1.253 0.955"], "saddle 4": ["C -2.758 -1.739 2.548", "Sn -1.146 -0.584 1.775", "O 0.524 -1.251 2.799", "O -2.740 0.444 0.367", "O -0.128 -0.911 0.065", "Sn 0.527 1.285 -1.607", "C 1.162 2.796 -2.977", "O -0.647 -0.075 -2.600", "O 1.250 1.748 0.230", "F -1.301 2.102 -1.021", "F 2.124 -0.011 -1.913", "N 2.738 -0.185 1.559", "O 3.265 -2.009 -0.612", "O -3.077 -1.011 -1.893", "O -0.702 1.333 2.252", "H -3.497 -1.047 2.973", "H -3.197 -2.303 1.714", "H -2.366 -2.418 3.317", "H 0.420 -1.167 3.759", "H -2.996 -0.181 -0.363", "H 0.419 3.604 -2.993", "H 1.258 2.350 -3.977", "H 2.135 3.185 -2.643", "H -0.084 -0.738 -3.030", "H 1.981 -0.617 2.149", "H 2.852 -1.308 -1.173", "H 2.295 0.600 1.017", "H 3.500 0.164 2.145", "H -0.713 -1.197 -0.654", "H 3.095 -0.891 0.887", "H 4.168 -2.105 -0.950", "H -3.002 -1.974 -1.817", "H -2.259 1.163 -0.123", "H -2.187 -0.704 -2.217", "H 0.540 1.724 0.913", "H -1.451 1.929 2.093"], "the products' complex": ["C -1.703 2.094 -3.230", "Sn -1.374 0.897 -1.503", "O -0.402 1.592 0.111", "O -1.553 -1.129 -1.549", "O -3.105 1.018 -0.368", "Sn 1.497 -1.496 1.077", "C 2.909 -2.979 1.643", "O 2.057 0.437 0.741", "O -0.450 -1.913 0.834", "F 1.728 -1.666 -1.000", "F 1.018 -0.845 3.002", "N -2.588 -0.494 1.901", "O 2.729 1.945 -1.407", "O -0.598 1.377 2.876", "O 0.745 0.352 -2.354", "H -1.677 1.436 -4.109", "H -0.897 2.838 -3.286", "H -2.681 2.585 -3.141", "H 0.513 1.239 0.180", "H -1.053 -1.514 -2.286", "H 2.517 -3.511 2.520", "H 3.053 -3.667 0.800", "H 3.852 -2.472 1.893", "H -2.164 0.182 2.559", "H -0.763 -1.727 -0.088", "H -0.583 1.535 1.902", "H -3.351 -1.009 2.346", "H -1.819 -1.138 1.590", "H -3.889 0.787 -0.889", "H -2.927 0.041 1.058", "H 3.600 1.712 -1.761", "H 2.624 1.398 -0.587", "H 0.013 0.617 2.996", "H 2.185 0.892 1.589", "H 1.434 1.041 -2.164", "H 1.101 -0.457 -1.896"]}, "run_times": ["search by a learned potential (OrbMol-v2) plus a model of solvation (36 atoms): 1,057 s on 32 vCPUs (AMD EPYC).", "convergence of saddles, with the descents to their ends, by B3LYP-D4 in C-PCM water, in PySCF, 18 runs (36 atoms): 639 to 5,028 s each on 16 vCPUs (AMD EPYC, Intel Xeon).", "relaxation of the lowest candidates by B3LYP-D4 in C-PCM water, in PySCF, 12 runs (36 atoms): 122 to 1,387 s each on 16 vCPUs (AMD EPYC, Intel Xeon).", "search by a learned potential (OrbMol-v2) plus a model of solvation, 6 runs (11 to 36 atoms): 76 to 2,387 s each on 16 vCPUs (AMD EPYC).", "vibrations by B3LYP-D4 in C-PCM water, in PySCF, 11 runs (36 atoms): 1,376 to 2,195 s each on 32 vCPUs (AMD EPYC, Intel Xeon).", "def2-TZVPD single points in PySCF, in four functionals in SMD water, and in ωB97M-V also in C-PCM and a vacuum, 23 runs (36 atoms): 1,170 to 2,770 s each on 8 vCPUs (AMD EPYC, Intel Xeon).", "relaxation of the lowest candidates by B3LYP-D4 in C-PCM water, in PySCF (19 atoms): 281 s on 8 vCPUs (AMD EPYC).", "vibrations by B3LYP-D4 in C-PCM water, in PySCF, 3 runs (17 to 19 atoms): 160 to 412 s each on 16 vCPUs (AMD EPYC, Intel Xeon).", "relaxation of the lowest candidates by B3LYP-D4 in C-PCM water, in PySCF, 6 runs (2 to 17 atoms): 12 to 290 s each on 4 vCPUs (AMD EPYC).", "def2-TZVPD single points in PySCF, in four functionals in SMD water, and in ωB97M-V also in C-PCM and a vacuum, 6 runs (2 to 19 atoms): 11 to 623 s each on 4 vCPUs (AMD EPYC, Intel Xeon).", "search by a learned potential (OrbMol-v2) plus a model of solvation, 2 runs (2 to 10 atoms): 11 to 153 s each on 4 vCPUs (AMD EPYC).", "vibrations by B3LYP-D4 in C-PCM water, in PySCF, 3 runs (2 to 11 atoms): 7 to 174 s each on 4 vCPUs (AMD EPYC, Intel Xeon)."]}